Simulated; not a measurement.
{"formula": "AlSiCN", "space_group": "P3m1", "property": "electronic permittivity and Born charges", "method": {"name": "HSE06 perturbation theory, with the ions held, on the structure from r²SCAN", "program": "dft", "known_error": "In our tests of HSE06 on 19 crystals without moments, the electronic permittivity was typically 2% from the measured one, and at worst 35% too low."}, "notes": ["The indices and the reflectance, at normal incidence, hold well below the gap and above the vibrations, and the polarisability is by Clausius and Mossotti's relation. A single permittivity is a mean over directions, and the single index and the reflectance follow from the mean electronic permittivity. The principal indices are listed lowest first, and the birefringence is their spread.", "Tensors have x along a and y in the plane of a and b, and a Born tensor is that of the atom at its site's listed position, with a row for each direction of the field.", "The structure's stability wasn't tested in HSE06.", "The remaining notes are on the crystal's structure and ground state.", "The gap in r²SCAN is typically 20 to 30% too narrow, by our tests."], "structure": {"cell": {"a": 3.091, "c": 5.022}, "sites": [["Al", "1a", 0, 0, 0], ["Si", "1b", "1/3", "2/3", 0.4894], ["C", "1a", 0, 0, 0.6011], ["N", "1b", "1/3", "2/3", 0.1293]], "relaxed_in": "r²SCAN", "starting_structure": "a calculated one from the Materials Project"}, "values": {"electronic_permittivity": 5.26, "refractive_index": 2.29, "principal_refractive_indices": [2.29, 2.294, 2.294], "birefringence": 0.004, "reflectance_below_the_gap": 0.154, "electronic_polarisability_Å3_per_formula_unit": 5.82, "electronic_permittivity_tensor": [[5.26, 0, 0], [0, 5.26, 0], [0, 0, 5.25]], "born_charges_e": [{"site": "Al", "mean": 2.68, "tensor": [[2.47, 0, 0], [0, 2.47, 0], [0, 0, 3.08]]}, {"site": "Si", "mean": 2.81, "tensor": [[2.9, 0, 0], [0, 2.9, 0], [0, 0, 2.65]]}, {"site": "C", "mean": -2.73, "tensor": [[-2.91, 0, 0], [0, -2.91, 0], [0, 0, -2.38]]}, {"site": "N", "mean": -2.76, "tensor": [[-2.46, 0, 0], [0, -2.46, 0], [0, 0, -3.35]]}]}, "ground_state": {"method": "r²SCAN", "program": "dft", "energy_above_hull_meV_per_atom": 38, "magnetic_order": "none"}, "run_times": {"this_property": ["HSE06 single point (4 atoms, 75 k-points): 5 s on 16 vCPUs (AMD EPYC).", "HSE06 DFPT permittivity and Born charges with their ground state (4 atoms, 75 k-points, 600-point k-mesh for the field's response in a reduced basis, 864-point k-mesh for the sum of the electric susceptibility, 48-point k-mesh for the exact exchange in that response): 1.9 min on 16 vCPUs (AMD EPYC).", "Together these used 31 vCPU-minutes."]}}